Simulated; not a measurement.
{"material": "amorphous Zr₀.₇La₀.₃O₁.₁₃N₀.₄₈ on monolayer MoS₂", "family": "amorphous insulators on monolayer channels", "design": {"channel": "MoS2", "host": "Zr", "guest": "La", "share": 0.3, "nitrogen": 0.3}, "what": "band alignment of amorphous Zr₀.₇La₀.₃O₁.₁₃N₀.₄₈ and monolayer MoS₂, as the mean of 16 stacks", "method": "A stack is periodic, with one perfect trigonal prismatic sheet of 12 formula units between the two faces of a film of the insulator. The film was melted and quenched alone by the learned potential PET-MAD, with every mass set to 25 u, and four hydrogens on each face, which extra anions balance (two H₂O in an oxide). Restraints kept it within 21 Å, the anions apart, and each hydrogen on an anion near its face. That potential, with D3's dispersion, laid the sheet on the film and set the stack's height. Then r²SCAN+rVV10 relaxed its atoms for up to about eight steps at Γ, and r²SCAN at one other k-point lined up the sheet and the film's middle by the potentials at their atoms. The insulator's edges are medians over 6 cells of the glass alone, which PET-MAD quenched and r²SCAN relaxed. They are from PBE0 with 1/ε∞ of exact exchange, in one snapshot of PET-MAD's zero-point and 300 K vibrations. The sheet is cut from the 2H crystal, as r²SCAN+rVV10 relaxes that. Its edges are the free sheet's in HSE06, each moved as spin–orbit coupling moves r²SCAN's. The code is our DFT code, but for the crystal, the spin–orbit shifts and the glass's ε∞, which are VASP's. The optical permittivity is from r²SCAN in VASP.", "check_against_measurements": {"summary": "This method failed its check, against 20 barriers for holes by photoemission on MoS₂ and WS₂ of one or more layers. A change of insulator was 1.31 eV off (root mean square), where 0.5 was allowed and predicting no change gives 1.28. The values were 1.0 eV off, and the worst, one each of TiO₂ and ZnO, 2.5 eV. Three changes of channel on silica were 0.95 eV off, against 0.57. Six conduction edges by internal photoemission were from 0.4 eV too low to 1.4 eV too high. These figures are from before hydrogen was tethered to the anions in the melt. The channel's gap, which the barrier for electrons subtracts, is unchecked, as are the density, the permittivity and the bonds.", "properties": {}}, "caveats": ["The barriers rest on the dipoles of the film's faces, which the potential and the assumed amount of hydrogen set, and the standard errors leave that out. The potential feels no long-range field, and nothing keeps a film unpolarised. So a stack's barriers are for the film's middle, between faces whose own can differ by 2 eV. An insulator that is grown on a sheet may meet it quite differently, and its screening of the sheet's gap isn't included.", "A stack has a gap if r²SCAN gives it over 0.3 eV at its one k-point. The others are averaged in, and the mean is unsound if they are the majority.", "By our own rule, a cell is partly crystallised if its cations' strongest Bragg peak is over half a perfect crystal's. Glassy ones have 0.15 to 0.4 of it, and some lie between.", "The hybrid's gaps of these glasses can miss those of real films by about 2 eV either way. Silica's is 9.9 eV against a measured 8.9 (Afanas'ev and Stesmans, 2000).", "The quick quench leaves defects in some films, such as molecules of water, or silicon with under four anions."], "against_photoemission": "This very pair wasn't compared. In the check's ZrO₂ on monolayer MoS₂, the barrier for holes is 1.51 eV below one group's measured value. In the check's ZrO₂ on multilayer MoS₂, the barrier for holes is 0.23 eV above one group's measured value. Those two groups' measurements conflict by about 1.7 eV, once the calculated change with thickness is allowed for. Nitrogen moves the valence edge, and this design may miss by another amount.", "percent_of_stacks_with_a_gap": 93.75, "channel_gap_ev": 2.088, "values": {"electron_barrier_ev": 2.581, "hole_barrier_ev": -0.789, "insulator_gap_ev": 3.88, "density_g_cm3": 5.492, "optical_permittivity": 5.115}, "standard_errors_of_sampling": {"electron_barrier_ev": 0.155, "hole_barrier_ev": 0.085, "insulator_gap_ev": 0.124, "density_g_cm3": 0.065, "optical_permittivity": 0.097}, "standard_deviation_between_stacks_ev": 0.273, "with_the_glass_edges_from": {"r2scan": {"electron_barrier_ev": 2.212, "hole_barrier_ev": -1.326}, "hse06": {"electron_barrier_ev": 2.505, "hole_barrier_ev": -0.834}, "dielectric_dependent_pbe0_at_rest": {"electron_barrier_ev": 2.7, "hole_barrier_ev": -0.696}}, "partly_crystallised_but_counted_with_the_rest": {"stacks": "1 of 16", "cells_of_the_glass": "0 of 6"}, "estimate_for_four_sheets": {"how": "No such stack was calculated. Four free sheets' edges are placed by the potentials at their outermost sheet's atoms, in the monolayer's line-up. They are from a 6×6 k-mesh, which can widen the gap by about 0.1 eV.", "electron_barrier_ev": 2.589, "hole_barrier_ev": -0.249, "channel_gap_ev": 1.541}, "definitions": "The barrier for holes is the channel's valence edge less the insulator's, and that for electrons is the insulator's conduction edge less the channel's. By our own rule, the glass's valence edge passes over one filled level for every 20 anions, which in oxides usually puts it 0.2 to 0.7 eV under the highest, and with nitrogen can put it further. Its conduction edge passes over up to as many empty levels that are spread over fewer than ten atoms.", "run_times": ["r²SCAN and HSE06 on the channel in our DFT code, 2 runs (3 to 12 atoms): 8 to 30 s each on 16 vCPUs (AMD EPYC, Intel Xeon).", "melt, quench and vibrations of the glass with PET-MAD, 6 runs (97 atoms): 1,765 to 2,330 s each on 4 vCPUs (AMD EPYC).", "r²SCAN relaxation of the glass in our DFT code, 6 runs (97 atoms): 179 to 598 s each on 16 vCPUs (AMD EPYC).", "levels of the glass in our DFT code, once with HSE06 and twice with dielectric-dependent PBE0, 6 runs (97 atoms): 242 to 508 s each on 16 vCPUs (AMD EPYC, Intel Xeon).", "melt and quench of the film with PET-MAD, 16 runs (116 atoms): 1,036 to 2,234 s each on 4 vCPUs (AMD EPYC, Intel Xeon).", "relaxation of the sheet on the film with PET-MAD and D3, 16 runs (152 atoms): 264 to 747 s each on 4 vCPUs (AMD EPYC, Intel Xeon).", "r²SCAN+rVV10 relaxation of the stack in our DFT code, 16 runs (152 atoms): 82 to 581 s each on 16 vCPUs (AMD EPYC, Intel Xeon)."]}